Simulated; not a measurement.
{"formula": "RhSb", "space_group": "Pnma", "property": "vacancy", "of": {"defect": "Rh vacancy", "charge": 0}, "method": {"name": "r²SCAN supercell, relaxed in a fixed cell", "program": "dft", "known_error": "In 25 pure metals the vacancy's energy was 0.3 eV from the measured one on average and up to 1.1 eV off; no alloy or metallic compound was checked, and of magnetic compounds only two oxides, whose O vacancies were 0.3 and 0.9 eV too high."}, "notes": ["It is in a supercell of 48 atoms that repeats every 9.6 Å.", "In the compound the chemical potential of Rh is at most its element's, and wherever it is lower, the vacancy costs less by as much.", "The values leave out spin–orbit coupling."], "values": {"formation_energy_with_its_atom_put_in_its_element_eV": 1.12, "the_same_with_no_atom_moved_eV": 1.32, "element_as": "fcc Rh (space group Fm-3m)", "change_of_net_moment_muB": 0.0}, "structure": {"cell": {"a": 5.994, "b": 3.884, "c": 6.4}, "sites": [["Rh", "4c", 0.0051, 0.25, 0.1961], ["Sb", "4c", 0.1978, 0.25, 0.5905]], "relaxed_in": "r²SCAN", "starting_structure": "a measured one from the Crystallography Open Database"}, "ground_state": {"method": "r²SCAN", "program": "dft", "energy_above_hull_meV_per_atom": 0, "magnetic_order": "none"}, "notes_on_the_results": {"notes": ["Relaxing moves the nearest atoms: 6 Sb by 0.01 to 0.16 Å inwards; 2 Rh by 0.02 Å inwards on average.", "A learned potential (PET-OMat) gave DFT its first guess, and found no other low minimum by pushing the atoms around this vacancy."]}, "run_times": {"this_property": ["The learned potential PET-OMat, relaxations of a supercell with a vacancy (47 atoms, 1 defect position): 24 s on 16 vCPUs (AMD EPYC).", "r²SCAN relaxation in a fixed cell, 2 runs (18 k-points, 4 steps): 46 s (48 atoms) and 47 s (47 atoms) on 16 vCPUs (AMD EPYC).", "r²SCAN single point, 5 runs: from 15 s (8 atoms, 108 k-points) to 8.6 min (47 atoms, 18 k-points, spin-polarised) on 4 vCPUs, summing to 17 min.", "r²SCAN single point (47 atoms, 180 k-points): 4.0 min on 16 vCPUs (AMD EPYC).", "Together these used 2.8 vCPU-hours.", "Its runs, timed or not, include those on the perfect crystal, but not any shared ones behind its element's energy."]}}